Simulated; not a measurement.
{"formula": "Sr2Bi2O7", "space_group": "Imma", "property": "point defect", "of": {"defect": "N on O's site", "site": ["O", "4e", 0, 0.25, 0.8526]}, "method": {"name": "r²SCAN supercell at one k-point, searched from several starting structures in PBEsol, relaxed in VASP, given its energies by single points in our DFT code, corrected for its size, and set against HSE06's band edges", "program": "VASP 6.6.1 for the supercells' structures, with our DFT code for their energies, our DFT code for the band edges and the permittivity, our DFT code for the search for higher spins, and pydefect 0.10.1 for the correction", "known_error": "Twenty-four acceptors' levels were 0.26 eV from measured ones on average, and mostly too deep; formation energies were 0.5 eV off for Schottky and Frenkel pairs, nearly all in halides, and a like calculation of neutral oxygen vacancies was 0.8 eV off. All those tests but the oxygen vacancies' had VASP's energies for the supercells, and not our DFT code's. For those energies the cells weren't relaxed again in our DFT code, which would usually change the energies only slightly."}, "caution": "Some of these results are doubtful; see the notes after them.", "values": {"host_band_gap_eV": 1.67, "stable_charges": null, "transition_levels": [{"charges": "+3/+2", "above_valence_band_eV": null, "below_conduction_band_eV": null}, {"charges": "+2/+1", "above_valence_band_eV": null, "below_conduction_band_eV": null}], "formation_energy_with_fermi_level_at_valence_band_top_eV": {"+3": null, "+2": 1.03, "+1": null}, "formation_energy_with_fermi_level_in_mid_gap_eV": null, "growth_for_these_energies": {"chemical_potentials_from_elements_at_0_K_eV": {"N": -1.03, "O": -0.67}, "in_equilibrium_with": ["N₂ gas at 1000 K and 1 bar", "solid SrBiO₃ from the Materials Project"]}, "unpaired_electrons": {"+3": null, "+2": 1}}, "structure": {"cell": {"a": 7.814, "b": 10.811, "c": 7.892}, "sites": [["Sr", "4a", 0, 0, 0], ["Sr", "4c", 0.25, 0.25, 0.25], ["Bi", "4b", 0, 0, 0.5], ["Bi", "4d", 0.25, 0.25, 0.75], ["O", "4e", 0, 0.25, 0.8526], ["O", "8h", 0, 0.0949, 0.2747], ["O", "16j", 0.2115, 0.1185, 0.5599]], "relaxed_in": "r²SCAN", "starting_structure": "a guess, made by putting other elements into another crystal's structure, and relaxing or resizing it with learned potentials"}, "ground_state": {"method": "r²SCAN", "program": "our DFT code", "energy_above_hull_meV_per_atom": 0, "magnetic_order": "none"}, "notes_on_the_results": {"notes": ["Charges from +3 to −1 were calculated, in a supercell of 88 atoms whose images lie 11.1 Å apart. There, at one mean-value k-point, away from Γ, VASP relaxed 20 defect structures with PBEsol, and then, with r²SCAN, the best at each charge that the defect held. A relaxation stops, often at its first step in the second functional, once it is predicted to gain under 4 meV more in the first or 8 meV in the second, and that gain is counted. One that runs out of steps may have up to 50 meV left. The size correction (after Kumagai and Oba) uses a static permittivity of 15 to 24 by axis. Of three sites it is on the one that is lowest at a charge of −1, by 0.25 and 0.99 eV in PBEsol. Its other charges were started only there, and on another site its levels may differ.", "Aligned by the mean electrostatic potential, HSE06's valence-band top lies 0.79 eV below r²SCAN's, and its conduction-band bottom 0.14 eV above r²SCAN's, whose gap is 0.74 eV with the supercell's settings. These values leave out spin–orbit coupling, which widens the ground state's gap by 0.04 eV. Unless it is said below, a deep level stays put while those edges move, so its depth changes by that edge's shift.", "The formation energies and levels are from single points in our DFT code with r²SCAN, at the same k-point, on the structures that VASP relaxed: the perfect cell's and the defect's at charges of +3, +2, +1, 0 and −1. The elements' energies are our DFT code's too, as the chemical potentials are. The structures, the spins, the orbitals that decide which states count and the band masses are VASP's. So are r²SCAN's own gap and band edges above.", "The level (+2/+1) isn't given: a further electron may well be held like the one before it, but this method can't show how deeply. It isn't known whether the defect can turn negative.", "At a charge of +2, with one unpaired electron and 76% of the atoms' spin on one N and one O, it has 1 O at 1.24 Å, 1 Bi at 2.30 Å and 1 Sr at 2.79 Å, where O had 2 Bi at 2.11 Å and 2 Sr at 2.94 Å (of which 1 Sr is now 3.44 Å away and 1 Bi is now 2.41 Å away), and lies 0.4 Å off the site, and one O atom has moved 2.6 Å off its site. At a charge of +3, with two unpaired electrons and 66% of the atoms' spin on one N and one O, it has 1 O at 1.24 Å and 1 Sr at 2.83 Å, where O had 2 Bi at 2.11 Å and 2 Sr at 2.94 Å (of which 1 Sr is now 3.41 Å away and 2 Bi are now 2.37 to 2.48 Å away), and lies 0.4 Å off the site, and one O atom has moved 2.5 Å off its site.", "At a charge of +1 it or the atoms near it can rearrange, but the best such structure that was found seems to miss being stable by 0.33 eV (which isn't settled) where it comes nearest: it has 1 O at 1.26 Å, 1 Bi at 2.31 Å and 1 Sr at 2.71 Å, where O had 2 Bi at 2.11 Å and 2 Sr at 2.94 Å (of which 1 Sr is now 3.40 Å away and 1 Bi is now 2.33 Å away), and lies 0.3 Å off the site, and one O atom has moved 2.6 Å off its site.", "By these energies the crystal can't form from O₂ at 1000 K and 1 bar (−1.10 eV for O), so the growth that needs the least of that gas is taken, whether or not it is the best.", "Where a closed shell's last filled and first empty orbitals lay close in energy and were at least partly localised, our DFT code relaxed it in r²SCAN both without spin and as a triplet. For the charge of +3, where they lay 0.49 eV apart, the triplet was then relaxed in VASP too, and there it lies 0.20 eV lower than the closed shell, and so takes its place. No state with opposed spins and no net moment was sought.", "Not every starting structure settled in the search for a distortion that traps an electron at a charge of +1, so a lower state at a charge of 0 may have been missed.", "This method gives each carrier all of its band edge's move from r²SCAN to HSE06, or none of it, though a carrier may really take a part. Carriers that several atoms near the defect share are given none, which may leave the calculated state too low at a charge of +3. So the energy at a charge of +3 turns on that, and isn't settled. That leaves the list of stable charges and the level (+3/+2) unsettled.", "These further numbers aren't settled. By r²SCAN's own states, at +3, +2, +1, 0 and −1, the metastable (+1/0) lies 0.09 eV below the conduction-band bottom, and (+2/+1) lies 0.28 eV inside the conduction band.", "Whether a charge more negative than +1 is stable isn't known, since that turns on an energy that this method can't give.", "Each charge's spin was chosen at a k-point that splits degenerate levels, and in PBEsol unless another came close there or a triplet was run as above, so a higher one may be the true one. Only the nearest neighbours are listed, so longer bonds may be left out.", "With two or more holes, this defect may have a lower structure than the search found, since the atoms around it can then bond or move in more ways than were tried. So the values that this is likeliest to change aren't given, and the others are for the structures that were found.", "The remaining notes are on the crystal's structure and ground state.", "At its size, the gap in r²SCAN is typically 20 to 40% too narrow, by our tests, and can be under half the real one."]}, "run_times": {"this_property": ["Our DFT code, r²SCAN single point (22 atoms, 3×3×3 k-mesh): 12 s on 4 vCPUs (AMD EPYC).", "Our DFT code, HSE06 single point with band energies (22 atoms, 48 k-points, bands at 3 k-points): 16 min on 16 vCPUs (AMD EPYC).", "Our DFT code, r²SCAN single point with band energies (22 atoms, 4×4×4 k-mesh, bands at 4 k-points): 23 s on 4 vCPUs (AMD EPYC).", "Our DFT code, r²SCAN DFPT Γ-point phonons, permittivity and Born charges with their ground state (22 atoms, 4×4×4 k-mesh, further k-points of its own for the field's response): 2.1 min on 16 vCPUs (AMD EPYC).", "pydefect, finite-size charge corrections, 23 runs: 2 to 4 s each on 4 vCPUs (AMD EPYC), summing to 72 s.", "Our DFT code, r²SCAN relaxation of a supercell's atoms, to compare its spins, 2 runs (88 atoms, 1 k-point): 4.5 min (4 steps) and 18 min (spin-polarised, 8 steps) on 4 vCPUs (Intel Xeon).", "Our DFT code, r²SCAN single point, 6 runs (88 atoms, 1 k-point): from 36 s (charged cell) to 3.2 min (spin-polarised, charged cell) on 4 vCPUs (Intel Xeon), summing to 7.9 min.", "Its runs, timed or not, include those on the perfect crystal, and any on an element, but not those behind its hull of competing phases."]}}